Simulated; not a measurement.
{"material": "amorphous In₆₄Sn₂₉Ga₇ oxide", "nominal_atomic_percent": {"Ga": 2.65, "In": 24.2, "O": 62.19, "Sn": 10.96}, "how_its_cells_were_made": "The learned potential PET-MAD-S 1.6 cooled 6 melts of about 100 atoms (starting temperature 3500 to 3900 K) at 78 to 260 K/ps, with its pressure corrected to DFT's, to 45% of their starting temperature, and then to 300 K in a few ps. VASP, in r²SCAN+rVV10 without spin, then relaxed each glass's atoms and volume at 0 K. Springs kept the hot anions from pairing. So fast a quench leaves more disorder than a real glass has, and the composition may really crystallise or unmix.", "cell": "Number 1 of 6. One cell's values scatter about the glass's.", "atoms_in_the_cell": {"Ga": 3, "In": 25, "O": 64, "Sn": 11}, "structure": {"method": "A learned potential's quench, last relaxed in r²SCAN+rVV10 by our DFT code.", "cubic_cell_side_angstrom": 11.043, "positions_angstrom": {"Ga": [[10.91, 10.6, 10.93], [8.34, 2.94, 0.49], [1.92, 1.31, 4.18]], "In": [[2.1, 3.89, 9.19], [3.65, 0.5, 9.38], [6.77, 10.74, 5.26], [10.22, 8.08, 1.33], [8.94, 2.13, 5.92], [2.74, 4.31, 3.28], [5.58, 3.02, 10.17], [8.81, 3.77, 8.53], [6.22, 5.14, 7.25], [5.92, 5.1, 2.21], [7.72, 10.66, 1.66], [4.11, 1.98, 6.62], [9.13, 4.99, 3.42], [6.05, 8.41, 7.9], [0.95, 7.08, 3.8], [4.31, 10.65, 2.74], [0.68, 1.2, 8.23], [0.11, 4.74, 0.84], [4.53, 6.25, 10.09], [5.95, 3.29, 4.63], [7.79, 5.9, 10.77], [10.09, 1.84, 2.77], [2.01, 9.78, 6.19], [0.41, 4.12, 5.99], [2.85, 6.44, 6.96]], "O": [[6.71, 8.82, 1.7], [4.72, 6.59, 7.95], [0.64, 8.84, 4.92], [3.66, 8.44, 6.33], [4.01, 4.33, 9.78], [10.05, 3.31, 4.54], [8.68, 0.55, 4.51], [9.84, 5.61, 7.9], [8.81, 9.16, 5.95], [3.99, 9.49, 1.01], [10.56, 6.2, 2.38], [7.35, 3.98, 3.44], [4.74, 6.57, 1.16], [2.15, 10.43, 8.14], [9.41, 9.85, 0.66], [6.2, 8.8, 4.69], [1.64, 7.57, 8.21], [2.8, 1.01, 2.58], [8.48, 6.61, 4.58], [2.19, 6.04, 2.34], [1.02, 2.41, 10.1], [9.07, 9.04, 3.17], [2.9, 6.27, 4.85], [8.3, 0.69, 7.3], [1.56, 3.41, 1.71], [0.95, 5.43, 10.14], [1.93, 3.07, 4.78], [7.3, 6.93, 7.06], [5.91, 10.35, 7.21], [10.31, 0.1, 9.26], [9.29, 4.2, 10.49], [1.93, 10.82, 10.67], [6.72, 3.96, 0.62], [2.98, 0.44, 5.4], [8.38, 1.51, 1.61], [5.77, 6.43, 3.88], [2.88, 7.43, 10.64], [5.78, 1.51, 5.54], [6.31, 7.48, 10.03], [7.8, 9.57, 8.88], [10.93, 6.08, 5.39], [10.12, 8.14, 7.84], [7.76, 6.3, 1.89], [3.49, 8.75, 3.38], [2.64, 2.02, 8.04], [7.78, 3.72, 6.67], [4.37, 9.44, 9.39], [6.82, 4.78, 9.19], [4.78, 4.02, 6.24], [5.29, 1.59, 8.56], [1.84, 4.72, 7.34], [9.58, 6.9, 10.71], [9.69, 3.66, 1.83], [1.13, 8.44, 2.06], [7.65, 2.13, 9.77], [0.16, 0.91, 1.17], [3.88, 1.79, 11.01], [10.94, 10.84, 6.57], [0.38, 8.7, 10.3], [6.39, 10.89, 10.8], [0.24, 0.59, 3.95], [10.48, 2.75, 7.37], [4.62, 3.68, 3.04], [6.21, 0.12, 3.15]], "Sn": [[4.46, 7.67, 4.69], [10.11, 10.09, 4.67], [10.93, 6.89, 9.2], [5.64, 9.07, 0.01], [9.44, 10.02, 7.78], [9.24, 6.98, 6.4], [2.24, 8.99, 9.58], [1.98, 1.65, 0.76], [7.38, 7.76, 3.35], [6.95, 0.39, 8.81], [2.99, 7.73, 1.59]]}}, "density": {"method": "The volume that VASP's r²SCAN+rVV10 gave after the learned potential's quench.", "known_error": "It was 4% from the measured density (root mean square) in 45 oxide glasses and dense films.", "g_per_cm3": 6.67}, "thermal_conductivity": {"method": "Calculated by the harmonic theory of Allen and Feldman, in r²SCAN+rVV10 without spin, by our plane-wave PAW DFT code. That relaxed the cell's atoms again at its volume, to 0.003 eV/Å, and found its force constants by perturbation theory, at 500 eV and Γ. They were interpolated to 4×4×4 wavevectors, with the long-ranged forces of the Born charges. A mode's diffusivity sums its couplings to the others by the heat flux, and we gave that sum's delta function a Gaussian's standard deviation of 0.99 meV, which is four spacings of the lower half of the modes. The modes have Bose–Einstein statistics, and the structure is frozen at every temperature. Anharmonicity, the long free paths of sound waves, any electrons' heat and a film's interfaces are left out.", "known_error": "It usually reads low, and it failed its check on films. For about 55 bulk oxide glasses at room temperature, it gave a median 0.8 of the measured value, and 0.65 to 1.1 for eight in ten. About a quarter of those were measured as diffusivities, which we multiplied by our own heat capacities. For 19 oxide and nitride films the median was 0.8 too, but that range was 0.5 to 1.6, and it predicted the changes between one laboratory's films no better than assuming none. In–Zn and In–Ga–Zn oxides read 0.45 to 0.75, and no oxide of Hf or Zr could be checked. Other temperatures are nearly unchecked, and the cold values can be much lower still, as Si₃N₄'s was at 100 K.", "at_300_k_w_per_m_k": 0.81, "along_x_y_and_z_at_300_k_w_per_m_k": [0.779, 0.813, 0.837], "by_temperature_w_per_m_k": {"100 K": 0.456, "150 K": 0.6, "200 K": 0.698, "250 K": 0.764, "300 K": 0.81, "400 K": 0.865, "500 K": 0.894, "600 K": 0.912}}, "dielectric_response": {"method": "Perturbation theory in r²SCAN+rVV10 by our DFT code, on a shifted 2×2×2 mesh, with the ions' part from the harmonic modes at Γ. One soft mode can dominate that part in a cell.", "known_error": "These weren't themselves checked against measurements. In 356 oxide cells both constants were a median 2% above those of a method in VASP, whose static constant erred by about 25% against measured oxides. That one was 1.6 to 1.8 times too high for five of nine films with much La or Zr, and only 0.4 to 0.6 of the four highest measured constants, those of Nb₂O₅, SrTa₂O₆, LaLuO₃ and a bismuth borate.", "electronic_dielectric_constant": 4.39, "static_dielectric_constant": 16.9, "mean_born_charges_e": {"Ga": 3.05, "In": 3.28, "O": -2.12, "Sn": 4.02}}, "notes_on_the_results": {"remarks": ["3 of the 6 melts showed Bragg peaks at first, and ended amorphous only when cooled again, faster."]}, "run_times": ["r²SCAN+rVV10 relaxation, perturbation theory with a field and Allen–Feldman sums in our DFT code (103 atoms): 839 s on 16 vCPUs (Intel Xeon)."]}